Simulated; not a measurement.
{"formula": "La2Co2Ni15", "space_group": "R-3m", "property": "relaxed structure and formation energy", "method": {"name": "r²SCAN", "program": "dft", "known_error": "On magnetic metals in our tests, it missed measured formation enthalpies by 0.08 eV per atom and volumes by 2% on average. Its competing phases and elements may have used any of our builds. Put on one zero, their energies agreed within 0.13 meV per atom in nine of ten, but about one magnetic run in fifty ended in another state."}, "notes": ["A learned potential took the relaxation's first steps, and DFT finished it. No distortion of lower symmetry was looked for, except any that an order of spins or orbitals brings, so the crystal may be unstable against one.", "The hull is built from a list of measured and predicted phases of these elements, in the same method. Most of those were relaxed by a learned potential and then loosely by DFT, which in a few left the potential's cell as it was.", "In our tests the cohesive energies of 22 transition metals missed by 0.4 eV per atom on average, and a compound carries its elements' errors in proportion.", "The states at the Fermi level are averaged over about 0.1 eV.", "A label such as Ni1 counts that element's sites, in the structure's order.", "The formation energy is relative to double hcp La, ferromagnetic fcc Co (lower in r²SCAN than its usual form) and ferromagnetic fcc Ni.", "Our list of phases has no other structure of this formula, so none was compared.", "r²SCAN puts the magnetic metals Cr, Fe and Co too low in energy beside many of their compounds, so one that has been made can seem unstable, most of all where that element is among its competing phases. In our tests, the formation energies of CoSb, Co₂P, Zr₂Co, HfCo₂, FeGe, FeSi and Cr₃Si lay about 0.1 to 0.2 eV per atom above measured ones, but those of Pt's alloys with Cr or Fe (CrPt₃, FePt, FePt₃ and Fe₃Pt) lay about as far below.", "r²SCAN can give a metal moments that are too large, or that the real one lacks, and can choose the wrong order."], "values": {"formation_energy_eV_per_atom": -0.115, "energy_above_hull_meV_per_atom": 39, "cohesive_energy_eV_per_atom": 4.7, "band_gap_eV": 0.0, "states_at_fermi_level_per_eV_per_atom": 0.92, "unenhanced_sommerfeld_coefficient_mJ_per_K2_per_mol_of_atoms": 2.16, "density_g_per_cm3": 8.71, "volume_Å3_per_atom": 12.81, "magnetic_order": "ferromagnetic", "kind_of_order_is_decided_in_this_method": true, "net_moment_μB_per_formula_unit": 11.16, "dimensions_of_bonding": 3, "is_polar": false, "nearest_neighbours_Å": {"Co–Co": 2.29, "Ni–Ni": 2.37, "La–Ni": 3.0}, "neighbours": {"La": "18 Ni at 3.00 to 3.22 Å, 1 Co at 3.00 Å and 1 La at 3.81 Å", "Co": "1 Co at 2.29 Å, 12 Ni (6 at 2.56 and 6 at 2.65 Å) and 1 La at 3.00 Å", "Ni1": "8 Ni (4 at 2.37 and 4 at 2.39 Å), 2 Co at 2.56 Å and 2 La at 3.22 Å [icosahedron]", "Ni2": "8 Ni at 2.37 to 2.60 Å, 2 Co at 2.65 Å and 2 La at 3.00 Å [distorted icosahedron]", "Ni3": "8 Ni (2 at 2.39, 4 at 2.46 and 2 at 2.60 Å), 1 Co at 2.56 Å and 3 La (1 at 3.04, 1 at 3.11 and 1 at 3.18 Å) [distorted icosahedron]"}, "lowest_mixture_of_other_formulas": [{"formula": "LaNi5", "space_group": "P6/mmm", "share_of_atoms": 0.632, "formation_energy_eV_per_atom": -0.235, "structure_is_from": "the Materials Project"}, {"formula": "CoNi8", "space_group": "I4/mmm", "share_of_atoms": 0.203, "formation_energy_eV_per_atom": -0.007, "structure_is_from": "Alexandria"}, {"formula": "CoNi", "space_group": "Pmma", "share_of_atoms": 0.165, "formation_energy_eV_per_atom": -0.024, "structure_is_from": "our own calculations"}], "energy_above_that_mixture_meV_per_atom": 39}, "structure": {"cell": {"a": 8.343, "c": 12.109}, "sites": [["La", "6c", 0, 0, 0.3426], ["Co", "6c", 0, 0, 0.0947], ["Ni", "9d", 0.5, 0, 0.5], ["Ni", "18f", 0.287, 0, 0], ["Ni", "18h", 0.1636, 0.8364, 0.1762]], "relaxed_in": "r²SCAN", "before_relaxation": {"source": "a calculated one from the Alexandria database", "space_group": "R-3m", "cell": {"a": 8.394, "c": 12.237}, "sites": [["La", "6c", 0, 0, 0.3424], ["Co", "6c", 0, 0, 0.0922], ["Ni", "9d", 0.5, 0, 0.5], ["Ni", "18f", 0.2899, 0, 0], ["Ni", "18h", 0.1636, 0.8364, 0.1771]]}}, "notes_on_the_results": {"notes": ["The relaxed crystal is itself among the listed phases, one from Alexandria."]}, "run_times": {"relaxation_and_ground_state": ["The learned potential PET-OMat, first guess at the structure, which DFT may not use (19 atoms): 10 s on 4 vCPUs (AMD EPYC).", "r²SCAN single point, 2 runs (19 atoms): 28 s (50 k-points, spin-polarised) and 33 s (175 k-points, light settings) on 4 vCPUs (Intel Xeon).", "r²SCAN single point, 10 runs (spin-polarised): from 16 s (19 atoms, 196 k-points, light settings) to 3.5 min (38 atoms, 108 k-points, light settings) on 16 vCPUs (Intel Xeon), summing to 15 min.", "r²SCAN relaxation, 2 runs (spin-polarised, 6 steps): 47 s (19 atoms, 175 k-points) and 3.2 min (38 atoms, 96 k-points) on 16 vCPUs (Intel Xeon).", "r²SCAN single point, 3 runs (spin-polarised, light settings): from 87 s (19 atoms, 175 k-points) to 5.1 min (38 atoms, 108 k-points) on 16 vCPUs (Intel Xeon), summing to 8.3 min.", "r²SCAN single point with band energies (19 atoms, 400 k-points, bands at 110 k-points, spin-polarised): 67 s on 16 vCPUs (Intel Xeon).", "Together these used 7.7 vCPU-hours."]}}